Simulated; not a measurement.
{"molecule": "WF5(NHMe)", "what": "How pentafluoro(methylamido)tungsten ionises, takes up an electron and breaks into ions, in the gas", "formula": "CH4F5NW", "ligands": {"NHMe": "methylamido"}, "about": "Each species is calculated as one molecule in vacuum, in its lowest form found. Molecules are chosen to fill series, and some have never been made.", "series": ["The ions of WF5X, in the gas", "Ions by the loss of F from WF5X, in the gas", "Ions by the loss of X from WF5X, in the gas"], "method": {"program": "PySCF 2.15.1, with density fitting. Our own code converges most of its orbitals, by direct minimisation, moves the atoms, and does some of its sums in a faster order.", "structures": "Relaxed in ωB97X-D3(BJ) and def2-TZVP (def2-SVP on C and H past 12 atoms), with core potentials beyond Kr, and with diffuse s and p functions for an anion. Differences of its forces gave the harmonic vibrations. Hirshfeld's charges and spins rest on spherical, spin-restricted Hartree–Fock atoms in their ground configurations, with fractional fillings.", "search": "A neutral's shapes, conformers and spins were searched with the learned potential OrbMol-v2, and then with DFT. Each ion was relaxed in its likely spins, first in def2-SVP, from the neutral's structure, from forms that the potential proposed and, with up to 8 atoms, from stretched and bent ones. It's the lowest form that any start reached, even if its bonds changed. Other isomers weren't searched for, and may lie lower.", "energies": "Differences of single points on those structures, with all electrons and scalar relativity (X2C), in x2c-TZVPPall with diffuse s, p and d functions (on H, x2c-TZVPall with a diffuse s). Each electronic state is the lowest found in ωB97X-D3(BJ), and the other methods start from it. Open shells are unrestricted, and so is a singlet where that was found to lower it. The main method is ωB97M-V, whose VV10 term is added after convergence, and B2GP-PLYP is a double hybrid. Each species has the spin that is lowest in ωB97M-V, unless all three other functionals put another lower. PBE0, and r²SCAN more so, tend to spread a hole or an extra electron too widely, which makes such ions too stable. An anion counts only if it holds its electron, in ωB97M-V and at its own structure, since the energy of one that doesn't depends on the basis.", "shared_terms": "Every method's value includes the same spin–orbit shift, from two-component X2C with Boettger's screening, in a split-valence basis, with 30% exact and 70% non-collinear Slater exchange, whose spin part is scaled where a transition metal's spin would otherwise change. In tests that scaling itself lowered a state by up to 0.14 eV (2% of an ionisation energy), and which states had it isn't recorded. The shift can also miss much of a degenerate level's lowering, which matters most in small radicals of heavy metals. Adiabatic values and thresholds are for 0 K, with the same unscaled zero-point energies. Vertical ones have none. An affinity is positive where the anion lies below the neutral.", "neutrals_whose_search_was_refined_in_PBE0-D3(BJ)_in_dft": ["WF5(NHMe)", "WF5", "NHMe"]}, "checks_against_measurements": ["On 24 measured vertical ionisation energies of transition metals' compounds (d⁰ and d¹⁰ halides and oxides, metallocenes and two carbonyls), ωB97M-V is off by a mean of 0.22 eV (2.3%), which passes the limit of 5% that was set beforehand, as do its trends. It had no case like this one, so this counts as unchecked.", "On 23 measured adiabatic ionisation energies of transition metals' compounds (small oxides, carbonyls, Cp compounds and three monofluorides), ωB97M-V is off by a mean of 0.22 eV (2.9%), which passes the limit of 5% that was set beforehand, as do its trends. It had no case like this one, so this counts as unchecked.", "On 36 measured adiabatic electron affinities of transition metals' compounds (mostly oxides and carbonyls, with only two halides), ωB97M-V is off by a mean of 0.20 eV (9.8%), which passes the limit of 12% that was set beforehand, as do its trends. It had no case like this one, so this counts as unchecked.", "On 14 measured vertical detachment energies (two thirds of them of metal halides' closed-shell anions), ωB97M-V is off by a mean of 0.13 eV (2.7%), but that is too few to judge. It gave no value for 1 more. Its mean signed error is -2.0%, and its largest is 0.22 eV. Its differences between related molecules are 17% off, and 5 of the 5 that are clearly not zero have the right sign. The other methods' mean errors are PBE0-D3(BJ) 11.1% on 14, r²SCAN-D4 15.0% on 14, B2GP-PLYP-D3(BJ) 5.4% on 14, CCSD(T) 1.2% on 14.", "On 16 measured thresholds of dissociative ionisation (of halomethanes, three hydrides and three carbonyls), ωB97M-V is off by a mean of 0.25 eV (2.1%), which passes the limit of 3% that was set beforehand, as do its trends. It had no case like this one, so this counts as unchecked.", "Vertical affinities and the other thresholds have no check of their own."], "check_of_the_search": "120 of these molecules, of up to 25 atoms, were drawn at random and calculated again from other starts, with twice the search. Of 63 main-group ones, 59 kept their ionisation energies and adiabatic affinity within 0.05 eV (about 0.5% of an ionisation energy), and in 1 a value changed by over 0.2 eV or only one search found the ion. Of 57 with a transition metal, 54 kept their ionisation energies and adiabatic affinity within 0.05 eV (about 0.5% of an ionisation energy), and in none a value changed by over 0.2 eV or only one search found the ion.", "check_in_a_second_code": "Psi4 1.11 repeated ωB97M-V's single points for 56 small molecules drawn at random, from its own first guess and with no search for the electronic state. Of 99 adiabatic ionisation energies and affinities, 88 agree within 0.02 eV (about 0.2% of an ionisation energy, or 1% of an affinity), and 9 differ by over 0.1 eV. In 8 of those Psi4's total energies are the higher, as they would be if it stopped in a higher state. The median difference is 0.3 meV. ", "doubts": ["Some of these results are doubtful; see the notes after them."], "ionisation": {"vertical_ionisation_energy": {"eV": {"ωB97M-V": 10.73, "PBE0-D3(BJ)": 10.62, "r²SCAN-D4": 10.41, "B2GP-PLYP-D3(BJ)": 10.8}, "agreement": "They agree on its sign, and span 0.39 eV (4% of ωB97M-V's).", "of_which_eV": {"spin–orbit": 0.0}}, "adiabatic_ionisation_energy": {"eV": {"ωB97M-V": 9.59, "PBE0-D3(BJ)": 9.51, "r²SCAN-D4": 9.38, "B2GP-PLYP-D3(BJ)": 9.67}, "agreement": "They agree on its sign, and span 0.29 eV (3% of ωB97M-V's).", "of_which_eV": {"zero-point": -0.05, "spin–orbit": 0.0}}, "the_ion's_relaxation_from_the_neutral's_structure_in_ωB97M-V_eV": -1.09, "the_orbital_that_is_emptied_in_ωB97M-V": {"percent_on": {"N 2p": 60, "F 2p": 12, "W 5d": 12, "H 1s": 9, "C 2p": 5}, "rms_radius_Å": 1.6, "without_that_electron_it_is_a": "doublet"}}, "attachment": {"vertical_electron_affinity": {"eV": {"ωB97M-V": 2.2, "PBE0-D3(BJ)": 2.02, "r²SCAN-D4": 1.69, "B2GP-PLYP-D3(BJ)": 1.96}, "agreement": "They agree on its sign, and span 0.51 eV (23% of ωB97M-V's).", "of_which_eV": {"spin–orbit": 0.09}}, "adiabatic_electron_affinity": {"eV": {"ωB97M-V": 2.69, "PBE0-D3(BJ)": 2.46, "r²SCAN-D4": 2.19, "B2GP-PLYP-D3(BJ)": 2.47}, "agreement": "They agree on its sign, and span 0.50 eV (19% of ωB97M-V's).", "of_which_eV": {"zero-point": 0.06, "spin–orbit": 0.04}}, "anion's_vertical_detachment_energy": {"eV": {"ωB97M-V": 3.22, "PBE0-D3(BJ)": 2.99, "r²SCAN-D4": 2.63, "B2GP-PLYP-D3(BJ)": 2.91}, "agreement": "They agree on its sign, and span 0.59 eV (18% of ωB97M-V's).", "of_which_eV": {"spin–orbit": 0.06}}, "the_ion's_relaxation_from_the_neutral's_structure_in_ωB97M-V_eV": -0.48, "the_extra_electron's_orbital_in_the_relaxed_anion_in_ωB97M-V": {"percent_on": {"W 5d": 70, "F 2p": 21, "beyond the free atoms' filled and partly filled shells": 6}, "rms_radius_Å": 1.4, "without_that_electron_it_is_a": "singlet"}}, "breaking": {"a_threshold_is": "The least energy that an electron has to bring, for two parts at rest in their lowest forms. An ion can appear later than that, since no barrier or rate of breaking is calculated, and attachment happens only at the molecule's resonances, which aren't calculated either. A negative threshold means that the step gives out energy. To break a bond into neutrals or an ion pair, an electron usually has to excite the molecule first, which can take several eV more than the energy given. Only the breaks that are listed were calculated, and another, such as one within a ligand or the loss of H2 or HX, may need less.", "breaks": [{"parts": [{"species": "WF4(NHMe)", "name": "tetrafluoro(methylamido)tungsten", "spins": {"WF4(NHMe)": "doublet", "WF4(NHMe)⁺": "singlet", "WF4(NHMe)⁻": "triplet"}, "in_ωB97M-V_eV": {"adiabatic ionisation energy": 8.32, "adiabatic electron affinity": 1.51}}, {"species": "F", "name": "fluorine atom", "spins": {"F": "doublet", "F⁺": "triplet", "F⁻": "singlet"}, "in_ωB97M-V_eV": {"adiabatic ionisation energy": 17.43, "adiabatic electron affinity": 3.34}}], "thresholds": [{"bond dissociation energy at 0 K": "WF5(NHMe) → WF4(NHMe) + F", "eV": {"ωB97M-V": 4.3, "PBE0-D3(BJ)": 4.34, "r²SCAN-D4": 4.77, "B2GP-PLYP-D3(BJ)": 4.46}, "agreement": "They agree on its sign, and span 0.47 eV (11% of ωB97M-V's).", "of_which_eV": {"zero-point": -0.08, "spin–orbit": -0.05}}, {"dissociative ionisation": "e⁻ + WF5(NHMe) → WF4(NHMe)⁺ + F + 2 e⁻", "eV": {"ωB97M-V": 12.62, "PBE0-D3(BJ)": 12.5, "r²SCAN-D4": 12.68, "B2GP-PLYP-D3(BJ)": 12.58}, "agreement": "They agree on its sign, and span 0.18 eV (1% of ωB97M-V's).", "of_which_eV": {"zero-point": -0.07, "spin–orbit": -0.03}, "dissociation_energy_of_WF5(NHMe)⁺_into_these_in_ωB97M-V_eV": 3.03}, {"dissociative ionisation": "e⁻ + WF5(NHMe) → WF4(NHMe) + F⁺ + 2 e⁻", "eV": {"ωB97M-V": 21.73, "PBE0-D3(BJ)": 21.77, "r²SCAN-D4": 22.3, "B2GP-PLYP-D3(BJ)": 21.83}, "agreement": "They agree on its sign, and span 0.57 eV (3% of ωB97M-V's).", "of_which_eV": {"zero-point": -0.08, "spin–orbit": -0.04}, "dissociation_energy_of_WF5(NHMe)⁺_into_these_in_ωB97M-V_eV": 12.14}, {"dissociative attachment": "e⁻ + WF5(NHMe) → WF4(NHMe)⁻ + F", "eV": {"ωB97M-V": 2.79, "PBE0-D3(BJ)": 3.01, "r²SCAN-D4": 3.65, "B2GP-PLYP-D3(BJ)": 3.1}, "agreement": "They agree on its sign, and span 0.86 eV (31% of ωB97M-V's).", "of_which_eV": {"zero-point": -0.15, "spin–orbit": -0.04}, "dissociation_energy_of_WF5(NHMe)⁻_into_these_in_ωB97M-V_eV": 5.48}, {"dissociative attachment": "e⁻ + WF5(NHMe) → WF4(NHMe) + F⁻", "eV": {"ωB97M-V": 0.96, "PBE0-D3(BJ)": 1.12, "r²SCAN-D4": 1.49, "B2GP-PLYP-D3(BJ)": 1.11}, "agreement": "They agree on its sign, and span 0.53 eV (55% of ωB97M-V's).", "of_which_eV": {"zero-point": -0.08, "spin–orbit": -0.04}, "dissociation_energy_of_WF5(NHMe)⁻_into_these_in_ωB97M-V_eV": 3.66}, {"ion pair": "e⁻ + WF5(NHMe) → WF4(NHMe)⁺ + F⁻ + e⁻", "eV": {"ωB97M-V": 9.28, "PBE0-D3(BJ)": 9.28, "r²SCAN-D4": 9.39, "B2GP-PLYP-D3(BJ)": 9.23}, "agreement": "They agree on its sign, and span 0.16 eV (2% of ωB97M-V's).", "of_which_eV": {"zero-point": -0.07, "spin–orbit": -0.03}}]}, {"parts": [{"species": "WF5", "name": "tungsten pentafluoride", "spins": {"WF5": "doublet", "WF5⁺": "singlet", "WF5⁻": "triplet"}, "in_ωB97M-V_eV": {"adiabatic ionisation energy": 9.18, "adiabatic electron affinity": 2.35}}, {"species": "NHMe", "name": "methylaminyl radical", "spins": {"NHMe": "doublet", "NHMe⁺": "singlet", "NHMe⁻": "singlet"}, "in_ωB97M-V_eV": {"adiabatic ionisation energy, to NHMe⁺ (rearranged)": 5.94, "adiabatic electron affinity": 0.39}, "notes": ["NHMe⁺ has 1 stretched or broken C–H bond (2.00 Å) and 1 new N–H contact at a bonding distance (1.02 Å).", "In the search's def2-SVP, the lowest form with the neutral's bonds is a triplet 3.9 eV higher, which may not be a minimum."]}], "thresholds": [{"bond dissociation energy at 0 K": "WF5(NHMe) → WF5 + NHMe", "eV": {"ωB97M-V": 3.13, "PBE0-D3(BJ)": 3.22, "r²SCAN-D4": 3.43, "B2GP-PLYP-D3(BJ)": 3.43}, "agreement": "They agree on its sign, and span 0.30 eV (10% of ωB97M-V's).", "of_which_eV": {"zero-point": -0.2, "spin–orbit": -0.1}}, {"dissociative ionisation": "e⁻ + WF5(NHMe) → WF5⁺ + NHMe + 2 e⁻", "eV": {"ωB97M-V": 12.31, "PBE0-D3(BJ)": 12.23, "r²SCAN-D4": 12.13, "B2GP-PLYP-D3(BJ)": 12.42}, "agreement": "They agree on its sign, and span 0.29 eV (2% of ωB97M-V's).", "of_which_eV": {"zero-point": -0.14, "spin–orbit": -0.03}, "dissociation_energy_of_WF5(NHMe)⁺_into_these_in_ωB97M-V_eV": 2.72}, {"dissociative ionisation": "e⁻ + WF5(NHMe) → WF5 + NHMe⁺ (rearranged) + 2 e⁻", "eV": {"ωB97M-V": 9.07, "PBE0-D3(BJ)": 9.32, "r²SCAN-D4": 9.62, "B2GP-PLYP-D3(BJ)": 9.39}, "agreement": "They agree on its sign, and span 0.55 eV (6% of ωB97M-V's).", "of_which_eV": {"zero-point": -0.05, "spin–orbit": -0.1}, "dissociation_energy_of_WF5(NHMe)⁺_into_these_in_ωB97M-V_eV": -0.52}, {"dissociative attachment": "e⁻ + WF5(NHMe) → WF5⁻ + NHMe", "eV": {"ωB97M-V": 0.78, "PBE0-D3(BJ)": 0.98, "r²SCAN-D4": 1.3, "B2GP-PLYP-D3(BJ)": 1.16}, "agreement": "They agree on its sign, and span 0.52 eV (67% of ωB97M-V's).", "of_which_eV": {"zero-point": -0.23, "spin–orbit": -0.04}, "dissociation_energy_of_WF5(NHMe)⁻_into_these_in_ωB97M-V_eV": 3.47}, {"dissociative attachment": "e⁻ + WF5(NHMe) → WF5 + NHMe⁻", "eV": {"ωB97M-V": 2.74, "PBE0-D3(BJ)": 2.95, "r²SCAN-D4": 3.18, "B2GP-PLYP-D3(BJ)": 3.07}, "agreement": "They agree on its sign, and span 0.44 eV (16% of ωB97M-V's).", "of_which_eV": {"zero-point": -0.25, "spin–orbit": -0.1}, "dissociation_energy_of_WF5(NHMe)⁻_into_these_in_ωB97M-V_eV": 5.43}, {"ion pair": "e⁻ + WF5(NHMe) → WF5⁻ + NHMe⁺ (rearranged) + e⁻", "eV": {"ωB97M-V": 6.72, "PBE0-D3(BJ)": 7.08, "r²SCAN-D4": 7.5, "B2GP-PLYP-D3(BJ)": 7.11}, "agreement": "They agree on its sign, and span 0.78 eV (12% of ωB97M-V's).", "of_which_eV": {"zero-point": -0.08, "spin–orbit": -0.04}}]}], "notes": ["In ωB97M-V the lowest dissociative ionisation here is e⁻ + WF5(NHMe) → WF5 + NHMe⁺ (rearranged) + 2 e⁻, at 9.07 eV. It's the lowest in the other methods too.", "Of the thresholds given, the lowest whose ion keeps its own bonds is e⁻ + WF5(NHMe) → WF5⁺ + NHMe + 2 e⁻, at 12.31 eV.", "In ωB97M-V the form found of WF5(NHMe)⁺ lies 0.52 eV above WF5 and NHMe⁺ (rearranged), so it's at best metastable, and a loose complex of those would be lower.", "In ωB97M-V the lowest dissociative attachment here is e⁻ + WF5(NHMe) → WF5⁻ + NHMe, at 0.78 eV. Another is lower in B2GP-PLYP-D3(BJ)."]}, "structures": [{"species": "WF5(NHMe)", "spin": "singlet", "in_ωB97X-D3(BJ)": {"parts": [{"part": "W", "count": 1, "Hirshfeld_charge_e": 0.91}, {"part": "F", "count": 1, "distances_Å": {"W–F": 1.873}, "Hirshfeld_charge_e": -0.21}, {"part": "F", "count": 2, "distances_Å": {"W–F": 1.861}, "Hirshfeld_charge_e": -0.21}, {"part": "F", "count": 2, "distances_Å": {"W–F": 1.842}, "Hirshfeld_charge_e": -0.15}, {"part": "NHMe", "count": 1, "distances_Å": {"W–N": 1.922}, "Hirshfeld_charge_e": 0.04}], "angles_degrees": {"F–W–F": [84, 89, 92, 98, 168, 170], "F–W–N": [84, 86, 96, 176]}, "zero_point_energy_eV": 1.83, "atoms_Å": "W 0.000 0.000 0.000; F -1.635 -0.296 0.865; F -1.019 -0.110 -1.554; F 0.365 -1.804 -0.045; F 0.667 0.150 1.731; F -0.087 1.838 -0.101; C 2.698 -0.783 -1.336; N 1.696 0.172 -0.888; H 2.368 -1.795 -1.115; H 3.649 -0.599 -0.827; H 2.853 -0.687 -2.415; H 1.968 1.126 -1.103"}}, {"species": "WF5(NHMe)⁺", "spin": "doublet", "⟨S²⟩_in_ωB97M-V": 0.75, "starts_relaxed": {"by the learned potential": 19, "by DFT": 2}, "in_ωB97X-D3(BJ)": {"parts": [{"part": "W", "count": 1, "Hirshfeld_charge_e": 1.08, "Hirshfeld_spin": 0.02}, {"part": "F", "count": 4, "distances_Å": {"W–F": 1.816}, "Hirshfeld_charge_e": -0.11, "Hirshfeld_spin": 0.01}, {"part": "F", "count": 1, "distances_Å": {"W–F": 1.797}, "Hirshfeld_charge_e": -0.08, "Hirshfeld_spin": -0.01}, {"part": "NHMe", "count": 1, "distances_Å": {"W–N": 2.18}, "Hirshfeld_charge_e": 0.44, "Hirshfeld_spin": 0.94}], "angles_degrees": {"F–W–F": [89, 97, 98, 165], "F–W–N": [82, 83, 180]}, "zero_point_energy_eV": 1.783, "atoms_Å": "W 0.000 0.000 0.000; F -0.009 -0.231 1.801; F -0.449 0.128 -1.757; F 1.749 0.373 -0.183; F -0.583 1.702 0.251; F 0.123 -1.801 -0.209; C -2.908 -1.316 -0.597; N -2.121 -0.454 0.218; H -2.319 -1.774 -1.388; H -3.745 -0.738 -1.020; H -3.374 -2.084 0.040; H -2.648 -0.018 0.977"}}, {"species": "WF5(NHMe)⁻", "spin": "doublet", "⟨S²⟩_in_ωB97M-V": 0.75, "starts_relaxed": {"by the learned potential": 19, "by DFT": 2}, "in_ωB97X-D3(BJ)": {"parts": [{"part": "W", "count": 1, "Hirshfeld_charge_e": 0.65, "Hirshfeld_spin": 0.79}, {"part": "F", "count": 1, "distances_Å": {"W–F": 1.967}, "Hirshfeld_charge_e": -0.35, "Hirshfeld_spin": 0.06}, {"part": "F", "count": 2, "distances_Å": {"W–F": 1.889}, "Hirshfeld_charge_e": -0.26, "Hirshfeld_spin": 0.0}, {"part": "F", "count": 2, "distances_Å": {"W–F": 1.934}, "Hirshfeld_charge_e": -0.29, "Hirshfeld_spin": 0.06}, {"part": "NHMe", "count": 1, "distances_Å": {"W–N": 1.953}, "Hirshfeld_charge_e": -0.19, "Hirshfeld_spin": 0.04}], "angles_degrees": {"F–W–F": [86, 90, 91, 92, 171, 177], "F–W–N": [87, 91, 94, 95, 178]}, "zero_point_energy_eV": 1.765, "atoms_Å": "W 0.000 0.000 0.000; F -1.736 -0.202 0.901; F -0.981 -0.163 -1.606; F 0.271 -1.915 0.019; F 0.725 0.107 1.741; F -0.192 1.923 -0.058; C 2.692 -0.717 -1.342; N 1.716 0.254 -0.898; H 2.338 -1.719 -1.095; H 3.667 -0.571 -0.855; H 2.851 -0.671 -2.429; H 1.995 1.206 -1.105"}}], "notes_on_the_results": {"doubts": ["ωB97M-V lies 0.35 eV outside the other functionals' range for e⁻ + WF5(NHMe) → WF5⁻ + NHMe⁺ (rearranged) + e⁻, so the main value is unsure. In smaller compounds of transition metals where it did so, CCSD(T) usually lay towards the others."]}, "run_times": ["ωB97X-D3(BJ) relaxations of a neutral species, with its vibrations, and its single points in four functionals and with spin–orbit coupling, and its ions at that structure, its Hartree–Fock orbitals and its dipole in small fields, in PySCF, 3 runs (6 to 12 atoms): 899 to 1,460 s each on 8 vCPUs (AMD EPYC, Intel Xeon).", "search over the ions' shapes, conformers and spins, with the learned potential OrbMol-v2, 4 runs (6 to 12 atoms): 31 to 64 s each on 4 vCPUs (AMD EPYC).", "ωB97X-D3(BJ) relaxations of a cation, with its vibrations, and its single points in four functionals and with spin–orbit coupling, in PySCF, 3 runs (6 to 12 atoms): 441 to 1,484 s each on 8 vCPUs (AMD EPYC).", "ωB97X-D3(BJ) relaxations of an anion, with its vibrations, and its single points in four functionals and with spin–orbit coupling, in PySCF, 3 runs (6 to 12 atoms): 1,505 to 1,987 s each on 8 vCPUs (AMD EPYC).", "search over shapes, conformers and spins, with the learned potential OrbMol-v2 (11 atoms): 34 s on 4 vCPUs (Intel Xeon).", "ωB97X-D3(BJ) relaxations of a neutral species, with its vibrations, and its single points in four functionals and with spin–orbit coupling, and its ions at that structure, its Hartree–Fock orbitals and its dipole in small fields, in PySCF, 2 runs (1 to 6 atoms): 14 to 126 s each on 4 vCPUs (AMD EPYC).", "ωB97X-D3(BJ) relaxations of a cation, with its vibrations, and its single points in four functionals and with spin–orbit coupling, in PySCF, 2 runs (1 to 6 atoms): 10 to 101 s each on 4 vCPUs (AMD EPYC).", "ωB97X-D3(BJ) relaxations of an anion, with its vibrations, and its single points in four functionals and with spin–orbit coupling, in PySCF, 2 runs (1 to 6 atoms): 13 to 78 s each on 4 vCPUs (AMD EPYC)."]}